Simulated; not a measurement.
{"formula": "TiF4", "space_group": "C2/c", "property": "band gap", "method": {"name": "HSE06, without phonons or spin–orbit coupling, but for the values that name the coupling", "program": "dft", "known_error": "We have no test on such crystals, and in our tests on other compounds of early transition metals HSE06 was usually wider than the measured gap, mostly an edge of absorption, by 0.4 to 1.0 eV."}, "notes": ["HSE06's band edges were sought on its k-mesh, at points where the ground state's bands lie at or near their edges, and where its own levels pointed to a narrower gap. So a place that symmetry doesn't fix is usually taken from those bands, and is only rough.", "Coordinates of k are in the reciprocal axes of the conventional cell."], "caution": "The crystal's structure or ground state is in some doubt; see the notes after the results.", "structure": {"cell": {"a": 5.564, "b": 11.514, "c": 4.853, "beta": 124.2}, "sites": [["Ti", "4e", 0, 0.0907, 0.25], ["F", "8f", 0.2163, 0.0499, 0.7059], ["F", "8f", 0.252, 0.1843, 0.265]], "relaxed_in": "r²SCAN+rVV10", "starting_structure": "a calculated one from the Alexandria database"}, "values": {"band_gap_eV": 7.24, "gap_type": "indirect", "valence_top_at": "zone-boundary point k = (0, 1, 0)", "conduction_bottom_at": "near k = (0.2, 0, 0.25)", "least_direct_gap_eV": 7.32, "least_direct_gap_at": "zone-boundary point k = (0, 1, 0)", "band_gap_with_spin_orbit_eV": 7.24}, "ground_state": {"method": "r²SCAN+rVV10", "program": "dft", "energy_above_hull_meV_per_atom": 30, "band_gap_eV": 5.6, "magnetic_order": "none"}, "notes_on_the_results": {"notes": ["Spin–orbit coupling doesn't change the gap in r²SCAN on this structure, and so is taken not to change HSE06's.", "The remaining notes are on the crystal's structure and ground state.", "The crystal lies 30 meV per atom above another structure of this formula, one from our own calculations in space group P-42_1m.", "Another structure of this formula, one from the Materials Project in space group Pnma, lies 21 meV per atom below the crystal."]}, "run_times": {"this_property": ["HSE06 single point with band energies (10 atoms, 40 k-points, bands at 6 k-points): 10 s on 16 vCPUs (AMD EPYC).", "r²SCAN single point, 2 runs (10 atoms): 6 s (75 k-points) and 13 s (320 k-points) on 4 vCPUs (AMD EPYC).", "r²SCAN single point with band energies, 2 runs (10 atoms, 75 k-points): 6 s (bands at 15 k-points) and 11 s (bands at 157 k-points) on 4 vCPUs (AMD EPYC).", "r²SCAN+SOC single point with band energies (10 atoms, 75 k-points, with a search for the band edges over many further k-points): 10 s on 16 vCPUs (AMD EPYC).", "Together these used 7.7 vCPU-minutes.", "Of these, the runs added for a study of the band edges with spin–orbit coupling (methods run: r²SCAN, r²SCAN+SOC) used 5.1 vCPU-minutes.", "A calculation may also rest on runs that weren't added for it."]}}